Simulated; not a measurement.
{"material": "amorphous SiO₂/largely crystalline HfO₂ with an oxide layer of 75% Yb and 25% In", "family": "dipole layers between amorphous silica and largely crystalline hafnia", "design": {"dopant": "Yb", "codopant": "In", "share": 25}, "added_cations_1e14_per_cm2": {"In": 1.81, "Yb": 5.44}, "method": "Learned potentials made this structure. NEP89 quenched the two films, and PET-MAD relaxed them, and then, with every mass set to 25 u, melted the middle of the stack at 5000 K, held it at 3200 K for 4.5 ps, cooled it to 1400 K in 9 ps and then to 100 K, and relaxed it. r²SCAN in VASP at 420 eV (PAW, Γ point, dipole correction) then relaxed it for up to 12 steps, towards 0.12 eV/Å. Atoms tagged 0 stayed where the potentials put them, and those tagged 2 moved as one body. A threshold shift is the vacuum step of a blank, which is the same stack with a layer of HfO₂, less this stack's. The learned potential is poor for open 4f shells, so it melted Lu in place of Yb, and only the DFT relaxation tells the two apart. There Yb is trivalent, with its 4f electrons held in the core, so their levels are left out of the gap. Our DFT code has no PAW file of Eu, Gd or Yb with 4f in the core, so VASP calculated these cells. The undoped ones are our DFT code's.", "check_against_measurements": "This method missed its check: for six elements, differences between mean shifts were 0.32 V off, where 0.25 was allowed and predicting no change gives 0.44. That supports a large change's direction, and not its size. The other quantities are unchecked. No measured shift was compared for In. No measured shift was compared for Yb.", "limits": "There is no silicon channel, gate metal or fixed charge, and the layer was put at the interface by hand. The potentials have no explicit long-range electrostatics. PET-MAD's energies favour large dipoles more than r²SCAN's do, so it probably exaggerates differences between layers. The slab's free faces can set its gap. The melt's height is fixed by an assumed volume for each oxide, which the added thickness mostly repeats.", "note": "This is one small glass. Its step scatters from glass to glass by 0.6 to 1.2 V, depending on the layer, so only the mean of many is a prediction. A state's shares are of its weight inside VASP's PAW spheres, and another division would give other shares.", "zero_of_the_shifts": "The blank only adds HfO₂ to HfO₂, which should shift nothing, yet its vacuum step lies 0.26 ± 0.05 V from that of the stack with no layer, for an unknown cause. So the zero of these shifts is unsure by about that much, and those from the blank were mostly more negative than the measured ones. This layer's mean shift is negative from the blank and positive from the stack with no layer, so the calculation doesn't show which way it moves a threshold.", "threshold_shift_of_all_cells_V": {"mean": -0.165, "standard_error": 0.072, "cells": 125, "mean_from_the_stack_with_no_layer": 0.103}, "r2SCAN": {"vacuum_step_hafnia_less_silica_eV": -2.06, "slab_gap_eV": 3.096, "highest_filled_state_shares": {"O": 0.95, "Si": 0.0, "Hf": 0.0, "Yb": 0.04, "In": 0.0}, "lowest_empty_state_shares": {"O": 0.39, "Si": 0.03, "Hf": 0.08, "Yb": 0.02, "In": 0.47}, "threshold_shift_V": 0.136, "largest_force_left_eV_per_angstrom": 0.078, "dopants": {"In": {"effective_coordination_number": 4.0, "oxygen_bond_angstrom": 2.095, "share_of_its_oxygens_on_Si": 0.57, "share_of_its_oxygens_on_Hf": 0.43}, "Yb": {"effective_coordination_number": 5.38, "oxygen_bond_angstrom": 2.203, "share_of_its_oxygens_on_Si": 0.43, "share_of_its_oxygens_on_Hf": 0.64}}, "Si_O_Si_bridges": 37, "oxygens_on_one_Si": 22, "O_O_bonds": 0}, "structure_from_the_learned_potentials": {"cell_angstrom": [10.5, 10.5, 29.0], "elements": "O O O O O Si O Si O O O O Si O Si O Si O Si O O O O Si O Si Si Si O Si O O O Si O Si Si O Si Si O O Si O O Si O Si O O O O O O O Si Si O O O O Si O O O O O O Si O O Si O O O O Hf O Hf Hf Hf Hf O O O O O O O Hf O O O O O O Hf O Hf Hf O O O O O O Hf O O O O Hf O Hf O O O Hf O Hf O O O O Hf O O O O O Hf Hf Hf O O Hf Hf O O Hf O Hf Hf Hf O Yb Yb In O Yb Yb O Yb O O O O O Yb O O O O In", "tags": "11101000101010011001111111101001000111111101001000110011101000000100001011211122222121222121112122121111212211212121222222112212221211111211211211111111111111111111", "positions_angstrom": [[2.89, 1.569, 13.242], [1.995, 7.455, 9.673], [8.892, 1.768, 13.671], [7.817, 4.798, 7.997], [9.971, 9.003, 10.278], [1.522, 1.25, 6.247], [5.402, 3.393, 7.74], [4.64, 0.647, 6.378], [2.218, 0.276, 20.03], [2.52, 8.545, 5.427], [4.256, 4.703, 9.788], [1.077, 5.396, 6.727], [4.367, 0.645, 9.454], [9.558, 6.74, 7.958], [8.636, 4.002, 6.841], [9.378, 0.947, 9.221], [5.033, 7.4, 12.77], [3.071, 0.876, 6.133], [10.462, 2.067, 8.6], [5.543, 0.221, 10.467], [1.966, 5.144, 10.846], [7.766, 6.574, 10.053], [0.465, 0.112, 17.705], [0.942, 6.345, 10.308], [6.255, 0.571, 13.05], [3.205, 8.358, 15.254], [7.351, 9.478, 16.34], [1.106, 8.886, 6.144], [3.55, 4.078, 12.34], [4.436, 5.568, 5.745], [0.708, 10.421, 5.684], [0.648, 2.751, 9.863], [4.964, 9.688, 5.744], [10.241, 6.297, 6.539], [1.336, 2.779, 5.641], [5.978, 3.978, 16.124], [3.6, 5.201, 11.175], [6.73, 2.995, 15.084], [2.272, 0.798, 14.509], [9.414, 10.479, 10.528], [6.136, 6.42, 13.379], [10.121, 5.465, 9.794], [2.011, 4.146, 6.273], [9.046, 5.116, 14.225], [1.316, 8.785, 7.771], [4.153, 4.334, 8.225], [2.295, 1.877, 15.73], [5.995, 3.208, 6.216], [0.04, 7.7, 5.761], [4.352, 5.691, 7.366], [1.704, 7.815, 15.643], [10.332, 0.722, 11.687], [7.597, 3.036, 6.11], [9.241, 5.176, 5.872], [3.179, 9.979, 9.574], [10.334, 1.484, 13.116], [6.35, 10.166, 11.722], [9.753, 3.099, 7.582], [3.931, 7.813, 13.916], [5.626, 4.54, 5.351], [3.855, 8.33, 7.665], [4.02, 8.399, 6.036], [4.667, 7.1, 5.3], [5.421, 1.825, 5.612], [1.115, 1.322, 7.792], [3.684, 1.982, 9.923], [2.792, 3.655, 7.627], [5.012, 0.698, 7.962], [2.661, 8.774, 8.688], [3.067, 4.83, 5.231], [4.178, 6.626, 11.617], [8.626, 5.834, 8.927], [8.581, 7.862, 13.397], [2.988, 9.96, 15.051], [2.266, 2.04, 23.767], [8.139, 8.97, 17.709], [4.057, 9.511, 19.634], [5.849, 3.079, 20.045], [7.516, 8.437, 23.34], [2.264, 5.851, 22.245], [0.516, 8.438, 23.343], [0.516, 3.187, 23.342], [7.516, 6.964, 21.952], [1.276, 4.815, 14.785], [0.515, 9.689, 21.758], [0.67, 0.478, 14.18], [0.516, 1.716, 21.953], [5.767, 7.292, 23.766], [0.516, 4.439, 21.76], [7.693, 6.643, 14.606], [9.264, 9.731, 23.714], [9.263, 6.859, 16.234], [0.925, 2.703, 18.781], [7.418, 6.104, 18.316], [9.265, 2.04, 23.766], [4.161, 0.282, 18.117], [4.016, 8.437, 23.344], [7.515, 1.715, 21.952], [7.262, 1.201, 14.59], [5.765, 5.851, 22.244], [0.394, 8.132, 17.993], [0.343, 5.512, 17.909], [4.415, 3.876, 15.81], [5.787, 8.68, 12.097], [2.265, 7.291, 23.769], [9.292, 5.722, 20.088], [5.764, 0.602, 22.242], [9.265, 7.29, 23.768], [5.74, 8.449, 18.962], [2.235, 5.291, 19.99], [4.013, 4.437, 21.761], [10.15, 4.895, 15.979], [7.515, 9.688, 21.757], [5.696, 6.973, 17.517], [4.013, 9.687, 21.759], [3.794, 2.852, 18.544], [2.263, 9.732, 23.717], [2.265, 0.602, 22.243], [0.516, 6.965, 21.953], [9.266, 0.602, 22.241], [5.765, 2.041, 23.767], [5.765, 4.483, 23.719], [9.213, 8.405, 19.89], [6.32, 0.211, 16.176], [7.515, 3.187, 23.343], [4.016, 1.715, 21.954], [9.418, 0.38, 20.049], [4.015, 6.964, 21.956], [7.513, 4.438, 21.759], [2.262, 4.482, 23.72], [5.608, 1.729, 18.566], [9.266, 5.851, 22.244], [7.341, 4.431, 19.604], [6.418, 5.544, 16.014], [5.764, 0.306, 20.157], [0.555, 9.535, 19.56], [4.131, 4.466, 19.649], [9.265, 4.48, 23.716], [2.495, 8.284, 19.368], [7.635, 9.796, 19.602], [5.766, 9.733, 23.716], [0.364, 4.334, 19.654], [9.22, 7.009, 18.441], [4.016, 3.186, 23.344], [0.617, 2.928, 12.86], [2.343, 1.437, 17.881], [2.195, 2.534, 11.199], [0.169, 4.992, 12.923], [4.158, 5.804, 18.083], [10.448, 9.04, 16.094], [9.486, 1.797, 18.148], [8.579, 10.053, 15.411], [2.258, 6.895, 17.8], [7.497, 0.941, 18.407], [6.421, 3.499, 17.655], [6.673, 8.069, 15.872], [3.996, 7.916, 16.613], [7.924, 10.104, 11.226], [3.009, 3.545, 14.4], [9.514, 3.207, 16.557], [0.291, 6.74, 11.822], [5.727, 5.643, 20.187], [9.009, 3.311, 19.533], [8.815, 7.743, 11.401]]}, "structure_after_r2SCAN": {"cell_angstrom": [10.5, 10.5, 29.0], "elements": "O O O O O Si O Si O O O O Si O Si O Si O Si O O O O Si O Si Si Si O Si O O O Si O Si Si O Si Si O O Si O O Si O Si O O O O O O O Si Si O O O O Si O O O O O O Si O O Si O O O O Hf O Hf Hf Hf Hf O O O O O O O Hf O O O O O O Hf O Hf Hf O O O O O O Hf O O O O Hf O Hf O O O Hf O Hf O O O O Hf O O O O O Hf Hf Hf O O Hf Hf O O Hf O Hf Hf Hf O Yb Yb In O Yb Yb O Yb O O O O O Yb O O O O In", "tags": "11101000101010011001111111101001000111111101001000110011101000000100001011211122222121222121112122121111212211212121222222112212221211111211211211111111111111111111", "positions_angstrom": [[2.871, 1.734, 13.082], [2.006, 7.476, 9.654], [8.889, 1.996, 13.548], [7.817, 4.798, 7.997], [9.937, 9.059, 10.192], [1.522, 1.25, 6.247], [5.402, 3.393, 7.74], [4.64, 0.647, 6.378], [2.233, 0.642, 19.783], [2.52, 8.545, 5.427], [4.24, 4.743, 9.773], [1.077, 5.396, 6.727], [4.32, 0.695, 9.418], [9.558, 6.74, 7.958], [8.636, 4.002, 6.841], [9.345, 0.994, 9.178], [5.018, 7.554, 12.646], [3.071, 0.876, 6.133], [10.462, 2.067, 8.6], [5.509, 0.406, 10.446], [1.962, 5.208, 10.835], [7.752, 6.59, 10.033], [0.474, 0.436, 17.486], [0.929, 6.406, 10.286], [6.274, 0.754, 12.968], [3.182, 8.542, 15.093], [7.331, 9.785, 16.161], [1.106, 8.886, 6.144], [3.623, 4.229, 12.304], [4.436, 5.568, 5.745], [0.708, 10.421, 5.684], [0.627, 2.778, 9.856], [4.964, 9.688, 5.744], [10.241, 6.297, 6.539], [1.336, 2.779, 5.641], [5.936, 4.295, 15.912], [3.611, 5.329, 11.131], [6.662, 3.314, 14.851], [2.282, 0.974, 14.36], [9.381, 10.527, 10.472], [6.176, 6.61, 13.207], [10.117, 5.474, 9.805], [2.011, 4.146, 6.273], [8.995, 5.404, 14.069], [1.316, 8.785, 7.771], [4.153, 4.334, 8.225], [2.331, 2.063, 15.569], [5.995, 3.208, 6.216], [0.04, 7.7, 5.761], [4.352, 5.691, 7.366], [1.678, 8.019, 15.478], [10.287, 0.746, 11.65], [7.597, 3.036, 6.11], [9.241, 5.176, 5.872], [3.178, 9.991, 9.568], [10.314, 1.602, 13.01], [6.337, 10.322, 11.659], [9.753, 3.099, 7.582], [3.92, 7.926, 13.801], [5.626, 4.54, 5.351], [3.855, 8.33, 7.665], [4.02, 8.399, 6.036], [4.667, 7.1, 5.3], [5.421, 1.825, 5.612], [1.115, 1.322, 7.792], [3.608, 2.05, 9.786], [2.792, 3.655, 7.627], [5.012, 0.698, 7.962], [2.661, 8.774, 8.688], [3.067, 4.83, 5.231], [4.164, 6.779, 11.496], [8.626, 5.834, 8.927], [8.549, 8.19, 13.301], [3.006, 10.136, 14.854], [2.292, 2.386, 23.495], [8.127, 9.275, 17.524], [4.093, 9.85, 19.383], [5.881, 3.42, 19.811], [7.542, 8.784, 23.068], [2.291, 6.198, 21.973], [0.542, 8.785, 23.071], [0.542, 3.534, 23.07], [7.542, 7.311, 21.68], [1.244, 5.022, 14.594], [0.541, 10.036, 21.486], [0.662, 0.633, 14.112], [0.543, 2.063, 21.68], [5.793, 7.639, 23.494], [0.542, 4.786, 21.488], [7.68, 6.931, 14.466], [9.29, 10.078, 23.441], [9.259, 7.198, 16.037], [0.93, 3.06, 18.53], [7.441, 6.426, 18.078], [9.291, 2.386, 23.494], [4.195, 0.621, 17.886], [4.043, 8.784, 23.071], [7.541, 2.061, 21.68], [7.241, 1.51, 14.449], [5.791, 6.198, 21.972], [0.4, 8.454, 17.791], [0.342, 5.845, 17.685], [4.361, 4.173, 15.67], [5.725, 8.86, 12.004], [2.292, 7.637, 23.496], [9.314, 6.069, 19.847], [5.791, 0.948, 21.97], [9.292, 7.637, 23.496], [5.728, 8.771, 18.744], [2.248, 5.656, 19.72], [4.04, 4.784, 21.489], [10.156, 5.236, 15.774], [7.541, 10.035, 21.484], [5.686, 7.274, 17.33], [4.04, 10.034, 21.487], [3.813, 3.164, 18.349], [2.289, 10.079, 23.444], [2.291, 0.949, 21.971], [0.542, 7.312, 21.681], [9.292, 0.949, 21.969], [5.792, 2.388, 23.495], [5.791, 4.83, 23.446], [9.232, 8.753, 19.674], [6.3, 0.523, 16.014], [7.542, 3.533, 23.071], [4.042, 2.062, 21.681], [9.438, 0.728, 19.805], [4.041, 7.31, 21.684], [7.54, 4.785, 21.487], [2.289, 4.829, 23.447], [5.63, 2.065, 18.339], [9.292, 6.198, 21.971], [7.36, 4.762, 19.347], [6.358, 5.865, 15.827], [5.784, 0.645, 19.907], [0.575, 9.865, 19.32], [4.152, 4.788, 19.407], [9.291, 4.827, 23.444], [2.496, 8.663, 19.166], [7.672, 10.152, 19.369], [5.792, 10.079, 23.443], [0.364, 4.677, 19.404], [9.215, 7.358, 18.224], [4.042, 3.533, 23.072], [0.618, 3.028, 12.744], [2.356, 1.744, 17.73], [2.239, 2.718, 11.114], [0.068, 5.039, 12.741], [4.163, 6.097, 17.868], [10.447, 9.331, 15.863], [9.506, 2.131, 17.898], [8.569, 10.373, 15.261], [2.25, 7.186, 17.68], [7.522, 1.284, 18.179], [6.432, 3.823, 17.43], [6.654, 8.374, 15.701], [3.972, 8.193, 16.475], [7.886, 10.202, 11.138], [2.963, 3.746, 14.284], [9.51, 3.549, 16.324], [0.272, 6.857, 11.766], [5.749, 5.979, 19.924], [9.029, 3.667, 19.268], [8.771, 7.828, 11.332]]}, "run_times": ["melt and quench of 2 cells with the learned potential PET-MAD, 64 runs (164 atoms): 4,088 to 6,541 s each on 4 vCPUs (AMD EPYC).", "r²SCAN relaxation in VASP, 127 runs (164 atoms): 902 to 9,894 s each on 16 vCPUs (AMD EPYC, Intel Xeon).", "HSE06 single point in VASP, 4 runs (164 atoms): 1,234 to 2,274 s each on 16 vCPUs (AMD EPYC).", "r²SCAN relaxation in VASP, with no result as it passed its time limit: 24,004 s on 16 vCPUs (AMD EPYC)."]}